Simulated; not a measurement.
{"formula": "GeSeS", "space_group": "P2_1/c", "property": "point defect", "of": {"defect": "Sb on Ge's site"}, "method": {"name": "HSE06 supercell at one k-point, with the atoms held where r²SCAN+rVV10 left them after a search in PBEsol, and corrected for its size", "program": "VASP 6.6.1, with our DFT code for the band gap and the permittivities, and pydefect 0.10.1 for the correction", "known_error": "Twenty donors' levels were 0.13 eV from measured ones on average, but the eight deeper than 0.1 eV were 0.3 off and the worst 1.2."}, "notes": ["Charges from +1 to −1 were calculated, in a supercell of 48 atoms whose images lie 11.5 Å apart. There, at one mean-value k-point, away from Γ, VASP relaxed nine defect structures with PBEsol, and then, with r²SCAN+rVV10, the best at each charge that the defect held. A relaxation stops, often at its first step in the second functional, once it is predicted to gain under 4 meV more in the first or 8 meV in the second, and that gain is counted. One that runs out of steps may have up to 50 meV left. The size correction (after Kumagai and Oba) uses a static permittivity of 5.7 to 8.2 by axis.", "Only the nearest neighbours are listed, so longer bonds may be left out.", "The remaining notes are on the crystal's structure and ground state.", "The gap in r²SCAN+rVV10 is typically 20 to 30% too narrow, by our tests."], "caution": "Some of these results are doubtful; see the notes after them.", "values": {"host_band_gap_eV": 2.61, "stable_charges": [1, 0, -1], "transition_levels": [{"charges": "+1/0", "above_valence_band_eV": 1.3, "below_conduction_band_eV": 1.31}, {"charges": "0/-1", "above_valence_band_eV": 1.55, "below_conduction_band_eV": 1.06}]}, "structure": {"cell": {"a": 6.207, "b": 8.434, "c": 5.989, "beta": 99.86}, "sites": [["Ge", "4e", 0.1269, 0.1388, 0.1275], ["Se", "4e", 0.2529, 0.6076, 0.5073], ["S", "4e", 0.2533, 0.1385, 0.4985]], "relaxed_in": "r²SCAN+rVV10", "starting_structure": "a calculated one, made by putting other elements into a structure from the Materials Project or the Crystallography Open Database and relaxing it with the learned potential PET-OMat"}, "ground_state": {"method": "r²SCAN+rVV10", "program": "our DFT code", "energy_above_hull_meV_per_atom": 7, "magnetic_order": "none"}, "notes_on_the_results": {"notes": ["VASP then ran HSE06 on three of the defect's structures and on the perfect cell, with the atoms held. Those are the states that were stable in r²SCAN or might become so, and the hybrid hasn't tested any other charge. The valence-band top is the perfect cell's highest level, moved by r²SCAN's step from its k-point to the true top, and the gap of 2.6 eV is HSE06's by our DFT code.", "As the Fermi level rises through the gap, the defect's charge goes from +1 to 0, then −1. (+1/0) lies 1.30 eV above the valence-band top and 1.31 eV below the conduction-band bottom. (0/−1) lies 1.55 eV above the valence-band top and 1.06 eV below the conduction-band bottom.", "Counting from the valence-band top, the study from r²SCAN+rVV10's energies, in the same gap, has (+1/0) at 1.13 eV; (0/−1) at 1.46 eV.", "At a charge of +1, it has 2 S at 2.37 Å and 2 Se at 2.53 Å, where Ge had 2 S at 2.23 Å and 2 Se at 2.37 Å. At a charge of 0, with one unpaired electron and 78% of the atoms' spin on one Se, one S and one Sb, it has 2 S at 2.46 to 2.51 Å and 2 Se at 2.61 to 2.69 Å, where Ge had 2 S at 2.23 Å and 2 Se at 2.37 Å, and lies 0.6 Å off the site. At a charge of −1, it has 2 S at 2.53 to 2.63 Å and 2 Se at 2.66 to 2.77 Å, where Ge had 2 S at 2.23 Å and 2 Se at 2.37 Å, and lies 0.8 Å off the site, and one Se atom has moved 0.7 Å away from the defect's site.", "HSE06 often makes so wide a gap too narrow, by a few tenths of an eV or, in the widest, by over 2 eV, so levels may lie further from one edge or both than is given, and one just inside the true gap may be missed."]}, "run_times": {"this_property": ["Our DFT code, r²SCAN single point, 2 runs (12 atoms): 9 s (36 k-points) and 17 s (126 k-points) on 4 vCPUs (AMD EPYC).", "Our DFT code, r²SCAN single point with band energies, 2 runs (12 atoms, 36 k-points): 8 s (bands at 56 k-points) and 12 s (bands at 95 k-points) on 16 vCPUs (AMD EPYC).", "Our DFT code, r²SCAN single point with band energies, 3 runs (12 atoms): from 13 s (36 k-points, bands at 30 k-points) to 17 s (60 k-points, bands at 4 k-points) on 4 vCPUs (AMD EPYC), summing to 46 s.", "Our DFT code, HSE06 single point with band energies (12 atoms, 45 k-points, bands at 6 k-points): 2.6 min on 16 vCPUs (AMD EPYC).", "Our DFT code, r²SCAN DFPT Γ-point phonons, permittivity and Born charges with their ground state (12 atoms, 60 k-points, further k-points of its own for the field's response): 53 s on 16 vCPUs (AMD EPYC).", "pydefect, finite-size charge corrections, 10 runs: 2 to 3 s each on 4 vCPUs, summing to 23 s.", "Its runs, timed or not, include those on the perfect crystal, and the semilocal search for the defect's structures."]}}